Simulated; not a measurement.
{"step": "HCHO* → CH2* + O*", "face": "Ir(211)", "about": "Part of a network of reactions for the thermal atomic layer deposition of Ir on itself. The slab was cut from the crystal at rev-vdW-DF2's lattice (a = 3.859 Å), and is 8.5 Å thick, with its lowest 50% of atoms held. It has (111) terraces three atoms wide, between (100) steps. In rev-vdW-DF2's tests of this slab with Cl, CO and an adatom, a finer k-mesh than the energies' moved an energy of adsorption by up to 0.008 eV (0.4%), a wider cell (where the site was the same) by 0.009 eV (0.5%), and more held layers by 0.02 eV (1.2%), where the percentages are of those energies' mean size.", "method": "Plane-wave PAW DFT in our DFT code. rev-vdW-DF2 made the structures and vibrations, from starts that learned potentials proposed, and r²SCAN+rVV10, optB88-vdW and RPBE are single points on those structures. optB88-vdW is close kin to rev-vdW-DF2, so their agreement shows little, and RPBE has no dispersion, so it binds large fragments too weakly. A star marks what is adsorbed. Each fragment is alone in its cell on a clean face, where a film that grows is crowded and rough. Energies are electronic, with no zero-point energy unless they say so. The slab is Ir72, with its lowest 36 atoms held, in a cell of 1.09 nm² by 25 Å, with a dipole correction. Its k-mesh is 2×2 shifted for structures and 3×3 shifted for energies, which are extrapolated from a Gaussian smearing of 0.2 eV. Each energy had a search for lower electronic states. rev-vdW-DF2's also tested for a magnet, and the other methods have spin only where it found one. Wavenumbers are with the slab held still, so by the reduced mass the stretch of a bond to one of its atoms is too low, by up to about half where that atom is much the lighter. Reactants and products are each at their lowest found, and apart, from runs that aren't among those timed here. Free molecules and solids were relaxed in rev-vdW-DF2 too, in cells and meshes of their own, and each method has one cutoff for them and the slab. Atoms count as bonded within 1.22 times the sum of their covalent radii plus 0.1 Å, and hollows of different stacking aren't told apart.", "search": "The learned potential PET-MAD began 18 scans and 40 guesses with the bonds half made, and refined the lowest, which it also tried at 24 other places. Another learned potential climbed from 32 copies of the lowest tops. DFT tried 4 of the lowest paths, and a lower one may exist. Moves between sites and conformers are taken to be faster than the step. One calculator jumped between all these structures, which is the likely cause of any warning on its trajectory's energy.", "known_errors": ["Against 15 barriers of small molecules on Ru, Rh, Ir and NiAl, derived from measurements (three are those of functionals that match molecular beams, one of them RPBE), the mean absolute error was 0.41 eV (46% of the mean size) in rev-vdW-DF2, 0.50 (55%) in r²SCAN+rVV10, 0.35 (39%) in optB88-vdW and 0.16 (18%) in RPBE. On average rev-vdW-DF2 put the 7 from the gas 0.56 eV (77%) too low, the 5 splittings on the surface 0.29 eV (31%) too low and the 3 recombinations 0.28 eV (22%) too high. In rev-vdW-DF2, 29 differences between them of over 0.2 eV (0.87 on average) were 58% off, and 86% had the right sign. So rev-vdW-DF2 missed our pass mark (0.2 eV and 25%, with differences under 50% off and 85% right in sign). RPBE met it. Trends between faces are barely tested. No measured case had a halogen, a precursor or a large ligand, or was on Mo or a silicide.", "A random 162 steps were searched again on PET-MAD alone, about three times as hard and from another seed. In rev-vdW-DF2 its top was over 0.1 eV lower (about 14% of a typical barrier) in 24, and that much higher in 11. Only 10 of the lower ones were converged saddles that lead to the products, and those were at most 0.5 eV lower.", "As a test of the program alone, VASP made r²SCAN+rVV10 single points on the same structures for 1099 steps of smaller fragments without spin. Its barriers differed from our DFT code's by a mean 0.004 eV (0.6% of their mean size), and by at most 0.03."], "outcome": "The top is a saddle that was converged on DFT's forces, with a negative curvature along its mode. DFT relaxations from its two sides gave the structures before and after it. Those could stop at 0.05 eV/Å, so either may be a shelf and no true minimum.", "top_above_the_reactants_eV": {"rev-vdW-DF2": 0.98, "r²SCAN+rVV10": 1.05, "optB88-vdW": 0.94, "RPBE": 0.91, "range": "0.14 eV, 14% of their mean size (0.11 eV without RPBE)"}, "top_above_the_free_molecule_eV": {"rev-vdW-DF2": -0.82, "r²SCAN+rVV10": -1.0, "optB88-vdW": -0.82, "RPBE": -0.29, "range": "0.71 eV, 97% of their mean size (0.18 eV without RPBE)", "signs": "agree"}, "reaction_energy_eV": {"rev-vdW-DF2": -0.66, "r²SCAN+rVV10": -0.74, "optB88-vdW": -0.67, "RPBE": -0.66, "range": "0.08 eV, 12% of their mean size (0.08 eV without RPBE)", "signs": "agree"}, "rates": {"about": "By transition-state theory, at kT/h over the highest in free energy of the top and the two sides, with no tunnelling, diffusion or count of equivalent paths. Where two fragments meet, a constant is per site, and is to be multiplied by both coverages. The adsorbate's atoms vibrate harmonically on a rigid slab, with imaginary modes and those under 50 cm⁻¹ raised to that, which understates the entropy of what is loosely bound.", "°C": [200, 300, 400], "forward": {"rev-vdW-DF2_zero_point_change_to_the_top_eV": -0.07, "rev-vdW-DF2_prefactor_over_the_top_at_300_°C_per_s": "1.5e+13", "log10_rate_constant_per_s": {"rev-vdW-DF2": [3.4, 5.1, 6.4], "r²SCAN+rVV10": [2.7, 4.6, 5.9], "optB88-vdW": [3.9, 5.5, 6.7], "RPBE": [4.2, 5.8, 7.0], "range": [1.5, 1.2, 1.1], "range_without_RPBE": [1.2, 0.9, 0.8]}}, "backward": {"rev-vdW-DF2_zero_point_change_to_the_top_eV": -0.02, "rev-vdW-DF2_prefactor_over_the_top_at_300_°C_per_s": "1.3e+13", "log10_rate_constant_per_s": {"rev-vdW-DF2": [-4.3, -1.2, 1.0], "r²SCAN+rVV10": [-5.8, -2.5, -0.1], "optB88-vdW": [-3.9, -0.9, 1.2], "RPBE": [-3.4, -0.5, 1.6], "range": [2.4, 2.0, 1.7], "range_without_RPBE": [1.9, 1.6, 1.3]}}, "from_the_gas": {"about": "Of an ideal gas that is trapped at every collision, and then either leaves or takes this step, on 15 sites a nm².", "collisions_per_site_and_s_at_10_Pa": [15000.0, 13000.0, 12000.0], "log10_chance_per_collision": {"rev-vdW-DF2": [0.0, 0.0, 0.0], "r²SCAN+rVV10": [0.0, 0.0, 0.0], "optB88-vdW": [0.0, 0.0, 0.0], "RPBE": [-0.9, -1.3, -1.5], "range": [0.9, 1.3, 1.5], "range_without_RPBE": [0.0, 0.0, 0.0]}}}, "in_rev-vdW-DF2": {"apart": {"HCHO*": "C to 1 Ir; O to 1 Ir", "CH2*": "C to 2 Ir", "O*": "O to 2 Ir"}, "along_the_path": {"before": {"eV_against_the_top_on_the_structures_mesh": -1.0, "parting_C1–O4_Å": 1.39, "bonded": "C to 1 Ir; O to 1 Ir"}, "top": {"eV_against_the_top_on_the_structures_mesh": 0.0, "parting_C1–O4_Å": 2.18, "bonded": "C to 1 Ir; O to 1 Ir"}, "after": {"eV_against_the_top_on_the_structures_mesh": -0.93, "parting_C1–O4_Å": 4.29, "bonded": "C to 2 Ir; O to 1 Ir"}}, "at_the_top": {"bonds_to_the_slab_Å": {"C1–Ir(s)": [1.91], "O4–Ir(s)": [1.78]}, "own_bonds_Å": {"C1–H2": 1.1, "C1–H3": 1.1}, "bader_charge_e": -0.59, "bader_charges_e": {"C1": -0.12, "H2": 0.1, "H3": 0.09, "O4": -0.65}, "work_function_eV": {"clean": 5.53, "with_it": 5.39}, "d_band_centre_of_the_bonded_atoms_when_clean_eV": -1.9, "largest_move_of_a_slab_atom_Å": 0.12, "wavenumbers_cm-1": "271i 92 153 158 521 629 660 718 902 1310 2975 3079", "structure_Å": "C1 0.00 0.00 1.88; H2 0.61 0.87 2.16; H3 -0.48 -0.53 2.71; O4 -1.72 1.34 1.82; Ir(s) -0.01 -0.71 0.11; Ir(s) -2.15 1.03 0.12"}}, "notes": ["No barrier was sought between the gas and its adsorbed state."], "run_times": ["a search for a fragment's poses with the learned potential PET-MAD (76 atoms): 125 s on 16 vCPUs (AMD EPYC).", "a search for a step's saddles with the learned potential PET-MAD (76 atoms): 965 s on 16 vCPUs (AMD EPYC).", "rev-vdW-DF2 search for a saddle and its ends in our DFT code, with the learned potential PET-MAD choosing the steps, 2 runs (76 atoms): 1,396 to 1,632 s each on 16 vCPUs (Intel Xeon).", "rev-vdW-DF2 relaxation of a slab in our DFT code (72 atoms): 37 s on 16 vCPUs (AMD EPYC).", "rev-vdW-DF2 single point on a slab in our DFT code, with a search for lower electronic states, 3 runs (72 to 76 atoms): 23 to 322 s each on 16 vCPUs (AMD EPYC).", "r²SCAN+rVV10 single point on a slab in our DFT code, with a search for lower electronic states, 2 runs (72 to 76 atoms): 120 to 208 s each on 16 vCPUs (AMD EPYC).", "optB88-vdW single point on a slab in our DFT code, with a search for lower electronic states, 2 runs (72 to 76 atoms): 48 s each on 16 vCPUs (AMD EPYC).", "RPBE single point on a slab in our DFT code, with a search for lower electronic states, 2 runs (72 to 76 atoms): 37 to 61 s each on 16 vCPUs (AMD EPYC).", "searches for saddles and their ends with a learned potential, and not DFT (76 atoms): 19 s on one shared H100.", "rev-vdW-DF2 force constants of an adsorbate by finite differences in our DFT code (76 atoms): 452 s on 16 vCPUs (AMD EPYC)."]}